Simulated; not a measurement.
{"formula": "C18H22N4O8", "space_group": "P-1", "property": "refractive index and optical absorption", "method": {"name": "r²SCAN+rVV10 by independent particles, moved to HSE06's gap, without excitons, local fields, phonons or spin–orbit coupling", "program": "dft", "known_error": "In our tests on three crystals of molecules or rare-gas atoms the refractive index was 6 to 9% too high, partly because their relaxed cells are denser than the measured ones."}, "notes": ["Local fields, which are strong in a molecule or a molecular ion, would lower the index most along its bonds, and can halve the birefringence, though they hardly changed a carbonate's.", "The onsets rest on HSE06's gap, which is too narrow in such crystals, and leave out excitons, which lower a real edge and so take back much of that error, or reverse it. In our two tests, that gap lay 0.3 and 0.4 eV above the measured edge of absorption.", "Coordinates of k are in the reciprocal axes of the conventional cell.", "The remaining notes are on the crystal's structure and ground state.", "In a crystal of molecules, the gap in r²SCAN+rVV10 was typically 35 to 45% narrower than by G₀W₀ in our tests."], "values": {"refractive_index_at_long_wavelengths": 1.83, "electronic_permittivity": 3.36, "refractive_index_at_589_nm": 1.92, "refractive_index_at_589_nm_by_polarisation": {"at 26° from b": 1.52, "at 46° from a": 1.98, "at 45° from c": 2.21}, "birefringence_at_long_wavelengths": 0.567, "birefringence_at_589_nm": 0.699, "abbe_number": 10, "onset_of_direct_absorption_at_1_per_μm_eV": 2.98, "onset_above_band_gap_eV": 0.21, "onset_of_direct_absorption_at_10_per_μm_eV": 3.47, "direct_absorption_at_589_nm_per_μm": 0, "efficiency_of_an_ideal_solar_cell_0.5_μm_thick_by_direct_absorption_percent": 4.4}, "structure": {"cell": {"a": 6.195, "b": 7.05, "c": 10.908, "alpha": 98.1, "beta": 95.22, "gamma": 103.58}, "sites": [["C", "2i", 0.0082, 0.4175, 0.1752], ["C", "2i", 0.0253, 0.3475, 0.2957], ["C", "2i", 0.0293, 0.9365, 0.1103], ["C", "2i", 0.0845, 0.2425, 0.5321], ["C", "2i", 0.1306, 0.7671, 0.5244], ["C", "2i", 0.1591, 0.7157, 0.6412], ["C", "2i", 0.179, 0.1065, 0.9564], ["C", "2i", 0.2383, 0.3503, 0.352], ["C", "2i", 0.2689, 0.2962, 0.4678], ["H", "2i", 0.0575, 0.8904, 0.1997], ["H", "2i", 0.1931, 0.5721, 0.9787], ["H", "2i", 0.2649, 0.1992, 0.6749], ["H", "2i", 0.2709, 0.8132, 0.4735], ["H", "2i", 0.3264, 0.1887, 0.9236], ["H", "2i", 0.327, 0.7208, 0.6822], ["H", "2i", 0.3315, 0.7078, 0.8733], ["H", "2i", 0.3807, 0.3976, 0.3029], ["H", "2i", 0.4346, 0.3009, 0.5113], ["H", "2i", 0.3755, 0.6901, 0.2324], ["H", "2i", 0.4578, 0.9176, 0.2365], ["O", "2i", 0.107, 0.2022, 0.6483], ["O", "2i", 0.1816, 0.5084, 0.1357], ["O", "2i", 0.4074, 0.081, 0.1291], ["O", "2i", 0.4837, 0.8102, 0.2788], ["N", "2i", 0.1913, 0.6162, 0.8932], ["N", "2i", 0.2103, 0.0427, 0.0668]], "relaxed_in": "r²SCAN+rVV10", "starting_structure": "a measured one from the Crystallography Open Database"}, "ground_state": {"method": "r²SCAN+rVV10", "program": "dft", "energy_above_hull_meV_per_atom": 232, "magnetic_order": "none"}, "notes_on_the_results": {"notes": ["Every transition is moved up by 0.71 eV, which makes the least direct gap 2.79 eV, as in HSE06. That is also its band gap, to within 0.02 eV.", "The transition across r²SCAN+rVV10's least direct gap, at the zone-boundary point k = (0.5, 0, 0), is weak: its Kane energy 2|p|²/m is 0.03 eV, as a mean over polarisations. The first transition at that point whose mean Kane energy is 1 eV or more lies 1.55 eV higher.", "Some polarisation reaches 1 per μm at 2.81 eV, and at 4.33 eV all of them do, a spread of 1.53 eV. The first polarisation lies at 21° from a and the last at 37° from b, 50° apart. In between, the strongest absorption falls back to 0.00 per μm, at 3.34 eV.", "Up to 10 eV, the mean ε₂, smoothed by 0.1 eV, has peaks of 4.2 at 3.7 eV, 4.8 at 4.5 eV, 3.4 at 6.0 eV and 1.3 at 8.1 eV.", "Sunlight (AM1.5G) offers 3.3 mA/cm² above the band gap of 2.77 eV, of which a film 500 nm thick on a mirror, with no reflection at its front, absorbs 2.0. With only the radiative loss of a perfect absorber with that gap, a film's efficiency would be 4.4%.", "The remaining notes are on the crystal's structure and ground state.", "Its volume ends 8% smaller than in the measured structure from which it began. The calculation leaves out thermal and zero-point expansion."]}, "run_times": {"this_property": ["HSE06 single point with band energies (52 atoms, 24 k-points, bands at 5 k-points): 24 s on 32 vCPUs (Intel Xeon).", "r²SCAN+rVV10 single point with independent-particle optics (52 atoms, 40 k-points, 20-point k-mesh for the optics, 198 bands, k·p interpolation between the k-points): 37 s on 16 vCPUs (AMD EPYC).", "r²SCAN+rVV10 single point with independent-particle optics (52 atoms, 40 k-points, 1 k-point for the optics, 66 empty bands): 22 s on 16 vCPUs (AMD EPYC).", "Together these used 29 vCPU-minutes."]}}